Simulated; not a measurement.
{"series": "H, at the dangling bond that H161 leaves in a stack of Si₃N₄ on the polar faces of Al₀.₂₅Ga₀.₇₅N, and in stacks of the same bonding, by the channel's share of Al", "what_changes": "the channel's share of Al", "about": "These values are gathered from the members' own records, and the series may have further members that aren't given here. A pair of members is compared in the methods that have both. The methods disagree on it if two put it in opposite orders, each by more than any stated margin, and it's otherwise too close to tell if one is within that margin. Signs are counted likewise. A percentage is null where the mean size is within the margin. Agreement between methods doesn't show that they're right.", "quantities": [{"quantity": "the binding energy against the free atoms or radicals, in eV, with the Fermi level at mid-gap in the material that each member names", "methods_and_checks": [{"for": ["0%: a dangling bond on N, backed by three Ga, with GaN"], "about": "Plane-wave PAW DFT, with waves that fade out about a cutoff of 510 eV and end at 561, the one k-point (¼, ¼, ¼) and 0.01 eV of Gaussian smearing. The meta-GGA r²SCAN and the screened hybrid HSE06 each relaxed all the atoms, at a fixed lattice. The learned potential PET-MAD proposed the forms. Each defect is in its lowest held charge, and a group such as OH is whole unless a note says otherwise. A layer's band edges are calculated apart, in the same functional on a k-mesh, and lined up by the potential at its inner atoms. They are the bulk material's, and lack a thin layer's confinement, though a monolayer's are those of the lone sheet. A crystal's have r²SCAN's shift from spin–orbit coupling, which nothing else has, and a glass's lie in the tails of its bands. Against 10 measured activation energies of H₂'s reaction with dangling bonds and of the H's loss, with zero-point terms, HSE06 was 0.35 eV off on average (16% of their size). That missed our marks, but beat predicting no change between like cases. The others' mean misses were: HISS 0.36 eV (17%), r²SCAN 0.39 eV (18%). At the Si and Ge of a channel, its barriers counted from H₂ in the gas were on average 0.33 eV too low (21%), and its energies to free an H atom 0.48 eV too high (18%). Some of the measured barriers count from H₂ dissolved in the oxide, which could move that first error by 0.1 eV (6%) either way. Those are all in Si, SiGe, SiC or SiO₂, and no other material's, passivant's or step's energy was checked. r²SCAN's anharmonic X–H stretches were on average 2.6% from 12 measured ones, some of them on free surfaces. That failed our check, as it did no better between like cases than predicting no change. Against 10 measured levels of dangling bonds at Si and SiC under SiO₂, HSE06 was 0.58 eV off on average (28% of the gap). That failed our check, as it did no better between like cases than predicting no change. On Si its +1/0 levels were on average 0.31 eV too low (28%), and its 0/−1 levels 0.13 eV too high (12%). On SiC those of a C adatom over a second-layer C, which may not be the measured centre, were 2.01 eV too high (62%). On the hollow site, which was tried afterwards, its +1/0 level was 0.43 eV too low (13%), and its 0/−1 level 0.92 eV too high (28%). Against 46 measured levels of main-group defects in bulk crystals, placed in the middle of such stacks' channels, HSE06 gave a value for 43, and was 0.13 eV off on average (7% of the gap). That missed our marks, but beat predicting no change between like cases. Against 24 measured levels of transition metals placed likewise, HSE06 was 0.18 eV off on average (13% of the gap). That passed our check. Against 9 measured levels in insulators, which are less surely assigned, HSE06 gave a value for 7, and was 0.54 eV off on average (8% of the insulator's calculated gap), mostly too low. That missed our marks, but beat predicting no change between like cases. Against 36 measured valence offsets at insulators, HSE06 was 0.73 eV off on average (36% of their size), mostly too low. That missed our marks, but beat predicting no change between like cases. HSE06's isotropic hyperfine couplings were a median of 22% from 9 measured ones. That missed our marks, but beat predicting no change between like cases. For Si₃N₄ on the polar faces of GaN, the HSE06 barrier for holes from amorphous Si₃N₄ into GaN, at its (0001) face, is 0.10 eV (23%) over the median of 4 laboratories' measurements, which span 1.6 eV. For Si₃N₄ on the polar faces of GaN, the HSE06 barrier for holes from GaN into amorphous Si₃N₄, at its (000-1) face, is 0.51 eV (11% of the latter layer's calculated gap) under the median of 2 laboratories' measurements. At the nitride's K centre (a dangling bond on Si with three N behind it), HSE06 had the neutral's spin on that Si, as measured, at 6 of 6 sites, and the measured negative U at 2 of 6 sites (with no value at 1). The mean of its two levels was 1.22 eV too low (27% of the gap). This is no independent check. "}, {"for": ["25%: a dangling bond on N, backed by two Ga and one Al, with Al₀.₂₅Ga₀.₇₅N"], "about": "Plane-wave PAW DFT, with waves that fade out about a cutoff of 510 eV and end at 561, the one k-point (¼, ¼, ¼) and 0.01 eV of Gaussian smearing. The meta-GGA r²SCAN and the screened hybrid HSE06 each relaxed all the atoms, at a fixed lattice. The learned potential PET-MAD proposed the forms. Each defect is in its lowest held charge, and a group such as OH is whole unless a note says otherwise. A layer's band edges are calculated apart, in the same functional on a k-mesh, and lined up by the potential at its inner atoms. They are the bulk material's, and lack a thin layer's confinement, though a monolayer's are those of the lone sheet. A crystal's have r²SCAN's shift from spin–orbit coupling, which nothing else has, and a glass's lie in the tails of its bands. Against 10 measured activation energies of H₂'s reaction with dangling bonds and of the H's loss, with zero-point terms, HSE06 was 0.35 eV off on average (16% of their size). That missed our marks, but beat predicting no change between like cases. The others' mean misses were: HISS 0.36 eV (17%), r²SCAN 0.39 eV (18%). At the Si and Ge of a channel, its barriers counted from H₂ in the gas were on average 0.33 eV too low (21%), and its energies to free an H atom 0.48 eV too high (18%). Some of the measured barriers count from H₂ dissolved in the oxide, which could move that first error by 0.1 eV (6%) either way. Those are all in Si, SiGe, SiC or SiO₂, and no other material's, passivant's or step's energy was checked. r²SCAN's anharmonic X–H stretches were on average 2.6% from 12 measured ones, some of them on free surfaces. That failed our check, as it did no better between like cases than predicting no change. Against 10 measured levels of dangling bonds at Si and SiC under SiO₂, HSE06 was 0.58 eV off on average (28% of the gap). That failed our check, as it did no better between like cases than predicting no change. On Si its +1/0 levels were on average 0.31 eV too low (28%), and its 0/−1 levels 0.13 eV too high (12%). On SiC those of a C adatom over a second-layer C, which may not be the measured centre, were 2.01 eV too high (62%). On the hollow site, which was tried afterwards, its +1/0 level was 0.43 eV too low (13%), and its 0/−1 level 0.92 eV too high (28%). Against 46 measured levels of main-group defects in bulk crystals, placed in the middle of such stacks' channels, HSE06 gave a value for 43, and was 0.13 eV off on average (7% of the gap). That missed our marks, but beat predicting no change between like cases. Against 24 measured levels of transition metals placed likewise, HSE06 was 0.18 eV off on average (13% of the gap). That passed our check. Against 9 measured levels in insulators, which are less surely assigned, HSE06 gave a value for 7, and was 0.54 eV off on average (8% of the insulator's calculated gap), mostly too low. That missed our marks, but beat predicting no change between like cases. Against 36 measured valence offsets at insulators, HSE06 was 0.73 eV off on average (36% of their size), mostly too low. That missed our marks, but beat predicting no change between like cases. HSE06's isotropic hyperfine couplings were a median of 22% from 9 measured ones. That missed our marks, but beat predicting no change between like cases. For Si₃N₄ on the polar faces of Al₀.₂₅Ga₀.₇₅N, the HSE06 barrier for holes from Al₀.₂₅Ga₀.₇₅N into amorphous Si₃N₄, at its (0001) face, is 0.83 eV (19% of the latter layer's calculated gap) under one laboratory's measurement. For Si₃N₄ on the polar faces of Al₀.₂₅Ga₀.₇₅N, the HSE06 barrier for electrons from Al₀.₂₅Ga₀.₇₅N into amorphous Si₃N₄, at its (0001) face, is 0.70 eV (94%) over one laboratory's measurement. At the nitride's K centre (a dangling bond on Si with three N behind it), HSE06 had the neutral's spin on that Si, as measured, at 6 of 6 sites, and the measured negative U at 2 of 6 sites (with no value at 1). The mean of its two levels was 1.22 eV too low (27% of the gap). This is no independent check. "}], "members": [{"member": "0%: a dangling bond on N, backed by three Ga, with GaN", "note": "At mid-gap HSE06 has the charge −1 when bare, and 0 with the passivant. At the valence edge the capped site is only metastable, as HSE06 puts it 1.34 eV over the bare defect and a separate proton. The energies given are the capped site's, and no form with the H as a proton beside the bare defect is counted. Bare: In HSE06's charge +1 and −1 every held start rebonded, so that the defect left the site at which it was made, or spread into the glass. A level to a charge that stayed includes that rearrangement, which needn't be undone when the carrier returns. Bare: In r²SCAN charge 0 lies 0.51 eV lower, by its relaxation alone, once the defect has moved to a site nearby, which isn't counted here. Bare: In HSE06's charge +1 the defect's rebonding has left Si222 short of a bond, about 4 Å away and 3.0 Å into the amorphous Si₃N₄ from interface 2, the N face, (000-1), of GaN under Si₃N₄. A carrier on such an atom counts as staying at the defect, but the place given and the model of the images don't follow it there. Bare: In HSE06's charge +1 the stack's own anions have bonded to each other (N173–N237), which takes two holes. A level that makes such a bond may be the stack's own, and the search reaches it beside only some defects.", "HSE06": 3.51, "HISS": 3.64, "r²SCAN": 3.36}, {"member": "25%: a dangling bond on N, backed by two Ga and one Al, with Al₀.₂₅Ga₀.₇₅N", "note": "At mid-gap HSE06 has the charge −1 when bare, and 0 with the passivant. At the valence edge the capped site is only metastable, as HSE06 puts it 1.91 eV over the bare defect and a separate proton. The energies given are the capped site's, and no form with the H as a proton beside the bare defect is counted. Bare: In HSE06's charge +1 and −1 every held start rebonded, so that the defect left the site at which it was made, or spread into the glass. A level to a charge that stayed includes that rearrangement, which needn't be undone when the carrier returns. Bare: In r²SCAN charge 0 lies 0.50 eV lower, by its relaxation alone, once the defect has moved to a site nearby, which isn't counted here. Bare: In HSE06's charge +1 the stack's own anions have bonded to each other (N173–N237), which takes two holes. A level that makes such a bond may be the stack's own, and the search reaches it beside only some defects.", "HSE06": 3.45, "HISS": 3.59, "r²SCAN": 3.28}], "agreement": {"margin": 0.05, "all methods": {"on_each_member's_sign": {"agree": 2, "disagree": 0}, "on_each_pair's_order": {"agree": 0, "disagree": 0, "too_close_to_tell": 1}}, "HISS against HSE06": {"on_each_member's_sign": {"agree": 2, "disagree": 0}, "on_each_pair's_order": {"agree": 0, "disagree": 0, "too_close_to_tell": 1}, "mean_difference": 0.135, "mean_absolute_difference_as_percent_of_the_mean_size": 3.9, "mean_absolute_difference_in_changes_between_members_as_percent_of_their_mean_size": 16.7}, "r²SCAN against HSE06": {"on_each_member's_sign": {"agree": 2, "disagree": 0}, "on_each_pair's_order": {"agree": 1, "disagree": 0}, "mean_difference": -0.16, "mean_absolute_difference_as_percent_of_the_mean_size": 4.6, "mean_absolute_difference_in_changes_between_members_as_percent_of_their_mean_size": 33.3}}}, {"quantity": "the energy that passivation takes up, in eV, with atoms exchanged with their elements and the Fermi level at mid-gap in the material that each member names", "methods_and_checks": [{"for": ["0%: a dangling bond on N, backed by three Ga, with GaN"], "about": "Plane-wave PAW DFT, with waves that fade out about a cutoff of 510 eV and end at 561, the one k-point (¼, ¼, ¼) and 0.01 eV of Gaussian smearing. The meta-GGA r²SCAN and the screened hybrid HSE06 each relaxed all the atoms, at a fixed lattice. The learned potential PET-MAD proposed the forms. Each defect is in its lowest held charge, and a group such as OH is whole unless a note says otherwise. A layer's band edges are calculated apart, in the same functional on a k-mesh, and lined up by the potential at its inner atoms. They are the bulk material's, and lack a thin layer's confinement, though a monolayer's are those of the lone sheet. A crystal's have r²SCAN's shift from spin–orbit coupling, which nothing else has, and a glass's lie in the tails of its bands. Against 10 measured activation energies of H₂'s reaction with dangling bonds and of the H's loss, with zero-point terms, HSE06 was 0.35 eV off on average (16% of their size). That missed our marks, but beat predicting no change between like cases. The others' mean misses were: HISS 0.36 eV (17%), r²SCAN 0.39 eV (18%). At the Si and Ge of a channel, its barriers counted from H₂ in the gas were on average 0.33 eV too low (21%), and its energies to free an H atom 0.48 eV too high (18%). Some of the measured barriers count from H₂ dissolved in the oxide, which could move that first error by 0.1 eV (6%) either way. Those are all in Si, SiGe, SiC or SiO₂, and no other material's, passivant's or step's energy was checked. r²SCAN's anharmonic X–H stretches were on average 2.6% from 12 measured ones, some of them on free surfaces. That failed our check, as it did no better between like cases than predicting no change. Against 10 measured levels of dangling bonds at Si and SiC under SiO₂, HSE06 was 0.58 eV off on average (28% of the gap). That failed our check, as it did no better between like cases than predicting no change. On Si its +1/0 levels were on average 0.31 eV too low (28%), and its 0/−1 levels 0.13 eV too high (12%). On SiC those of a C adatom over a second-layer C, which may not be the measured centre, were 2.01 eV too high (62%). On the hollow site, which was tried afterwards, its +1/0 level was 0.43 eV too low (13%), and its 0/−1 level 0.92 eV too high (28%). Against 46 measured levels of main-group defects in bulk crystals, placed in the middle of such stacks' channels, HSE06 gave a value for 43, and was 0.13 eV off on average (7% of the gap). That missed our marks, but beat predicting no change between like cases. Against 24 measured levels of transition metals placed likewise, HSE06 was 0.18 eV off on average (13% of the gap). That passed our check. Against 9 measured levels in insulators, which are less surely assigned, HSE06 gave a value for 7, and was 0.54 eV off on average (8% of the insulator's calculated gap), mostly too low. That missed our marks, but beat predicting no change between like cases. Against 36 measured valence offsets at insulators, HSE06 was 0.73 eV off on average (36% of their size), mostly too low. That missed our marks, but beat predicting no change between like cases. HSE06's isotropic hyperfine couplings were a median of 22% from 9 measured ones. That missed our marks, but beat predicting no change between like cases. For Si₃N₄ on the polar faces of GaN, the HSE06 barrier for holes from amorphous Si₃N₄ into GaN, at its (0001) face, is 0.10 eV (23%) over the median of 4 laboratories' measurements, which span 1.6 eV. For Si₃N₄ on the polar faces of GaN, the HSE06 barrier for holes from GaN into amorphous Si₃N₄, at its (000-1) face, is 0.51 eV (11% of the latter layer's calculated gap) under the median of 2 laboratories' measurements. At the nitride's K centre (a dangling bond on Si with three N behind it), HSE06 had the neutral's spin on that Si, as measured, at 6 of 6 sites, and the measured negative U at 2 of 6 sites (with no value at 1). The mean of its two levels was 1.22 eV too low (27% of the gap). This is no independent check. "}, {"for": ["25%: a dangling bond on N, backed by two Ga and one Al, with Al₀.₂₅Ga₀.₇₅N"], "about": "Plane-wave PAW DFT, with waves that fade out about a cutoff of 510 eV and end at 561, the one k-point (¼, ¼, ¼) and 0.01 eV of Gaussian smearing. The meta-GGA r²SCAN and the screened hybrid HSE06 each relaxed all the atoms, at a fixed lattice. The learned potential PET-MAD proposed the forms. Each defect is in its lowest held charge, and a group such as OH is whole unless a note says otherwise. A layer's band edges are calculated apart, in the same functional on a k-mesh, and lined up by the potential at its inner atoms. They are the bulk material's, and lack a thin layer's confinement, though a monolayer's are those of the lone sheet. A crystal's have r²SCAN's shift from spin–orbit coupling, which nothing else has, and a glass's lie in the tails of its bands. Against 10 measured activation energies of H₂'s reaction with dangling bonds and of the H's loss, with zero-point terms, HSE06 was 0.35 eV off on average (16% of their size). That missed our marks, but beat predicting no change between like cases. The others' mean misses were: HISS 0.36 eV (17%), r²SCAN 0.39 eV (18%). At the Si and Ge of a channel, its barriers counted from H₂ in the gas were on average 0.33 eV too low (21%), and its energies to free an H atom 0.48 eV too high (18%). Some of the measured barriers count from H₂ dissolved in the oxide, which could move that first error by 0.1 eV (6%) either way. Those are all in Si, SiGe, SiC or SiO₂, and no other material's, passivant's or step's energy was checked. r²SCAN's anharmonic X–H stretches were on average 2.6% from 12 measured ones, some of them on free surfaces. That failed our check, as it did no better between like cases than predicting no change. Against 10 measured levels of dangling bonds at Si and SiC under SiO₂, HSE06 was 0.58 eV off on average (28% of the gap). That failed our check, as it did no better between like cases than predicting no change. On Si its +1/0 levels were on average 0.31 eV too low (28%), and its 0/−1 levels 0.13 eV too high (12%). On SiC those of a C adatom over a second-layer C, which may not be the measured centre, were 2.01 eV too high (62%). On the hollow site, which was tried afterwards, its +1/0 level was 0.43 eV too low (13%), and its 0/−1 level 0.92 eV too high (28%). Against 46 measured levels of main-group defects in bulk crystals, placed in the middle of such stacks' channels, HSE06 gave a value for 43, and was 0.13 eV off on average (7% of the gap). That missed our marks, but beat predicting no change between like cases. Against 24 measured levels of transition metals placed likewise, HSE06 was 0.18 eV off on average (13% of the gap). That passed our check. Against 9 measured levels in insulators, which are less surely assigned, HSE06 gave a value for 7, and was 0.54 eV off on average (8% of the insulator's calculated gap), mostly too low. That missed our marks, but beat predicting no change between like cases. Against 36 measured valence offsets at insulators, HSE06 was 0.73 eV off on average (36% of their size), mostly too low. That missed our marks, but beat predicting no change between like cases. HSE06's isotropic hyperfine couplings were a median of 22% from 9 measured ones. That missed our marks, but beat predicting no change between like cases. For Si₃N₄ on the polar faces of Al₀.₂₅Ga₀.₇₅N, the HSE06 barrier for holes from Al₀.₂₅Ga₀.₇₅N into amorphous Si₃N₄, at its (0001) face, is 0.83 eV (19% of the latter layer's calculated gap) under one laboratory's measurement. For Si₃N₄ on the polar faces of Al₀.₂₅Ga₀.₇₅N, the HSE06 barrier for electrons from Al₀.₂₅Ga₀.₇₅N into amorphous Si₃N₄, at its (0001) face, is 0.70 eV (94%) over one laboratory's measurement. At the nitride's K centre (a dangling bond on Si with three N behind it), HSE06 had the neutral's spin on that Si, as measured, at 6 of 6 sites, and the measured negative U at 2 of 6 sites (with no value at 1). The mean of its two levels was 1.22 eV too low (27% of the gap). This is no independent check. "}], "members": [{"member": "0%: a dangling bond on N, backed by three Ga, with GaN", "note": "At mid-gap HSE06 has the charge −1 when bare, and 0 with the passivant. At the valence edge the capped site is only metastable, as HSE06 puts it 1.34 eV over the bare defect and a separate proton. The energies given are the capped site's, and no form with the H as a proton beside the bare defect is counted. Bare: In HSE06's charge +1 and −1 every held start rebonded, so that the defect left the site at which it was made, or spread into the glass. A level to a charge that stayed includes that rearrangement, which needn't be undone when the carrier returns. Bare: In r²SCAN charge 0 lies 0.51 eV lower, by its relaxation alone, once the defect has moved to a site nearby, which isn't counted here. Bare: In HSE06's charge +1 the defect's rebonding has left Si222 short of a bond, about 4 Å away and 3.0 Å into the amorphous Si₃N₄ from interface 2, the N face, (000-1), of GaN under Si₃N₄. A carrier on such an atom counts as staying at the defect, but the place given and the model of the images don't follow it there. Bare: In HSE06's charge +1 the stack's own anions have bonded to each other (N173–N237), which takes two holes. A level that makes such a bond may be the stack's own, and the search reaches it beside only some defects.", "HSE06": -1.24, "HISS": -1.38, "r²SCAN": -1.02}, {"member": "25%: a dangling bond on N, backed by two Ga and one Al, with Al₀.₂₅Ga₀.₇₅N", "note": "At mid-gap HSE06 has the charge −1 when bare, and 0 with the passivant. At the valence edge the capped site is only metastable, as HSE06 puts it 1.91 eV over the bare defect and a separate proton. The energies given are the capped site's, and no form with the H as a proton beside the bare defect is counted. Bare: In HSE06's charge +1 and −1 every held start rebonded, so that the defect left the site at which it was made, or spread into the glass. A level to a charge that stayed includes that rearrangement, which needn't be undone when the carrier returns. Bare: In r²SCAN charge 0 lies 0.50 eV lower, by its relaxation alone, once the defect has moved to a site nearby, which isn't counted here. Bare: In HSE06's charge +1 the stack's own anions have bonded to each other (N173–N237), which takes two holes. A level that makes such a bond may be the stack's own, and the search reaches it beside only some defects.", "HSE06": -1.18, "HISS": -1.32, "r²SCAN": -0.95}], "agreement": {"margin": 0.05, "all methods": {"on_each_member's_sign": {"agree": 2, "disagree": 0}, "on_each_pair's_order": {"agree": 1, "disagree": 0}}, "HISS against HSE06": {"on_each_member's_sign": {"agree": 2, "disagree": 0}, "on_each_pair's_order": {"agree": 1, "disagree": 0}, "mean_difference": -0.14, "mean_absolute_difference_as_percent_of_the_mean_size": 11.6, "mean_absolute_difference_in_changes_between_members_as_percent_of_their_mean_size": 0.0}, "r²SCAN against HSE06": {"on_each_member's_sign": {"agree": 2, "disagree": 0}, "on_each_pair's_order": {"agree": 1, "disagree": 0}, "mean_difference": 0.225, "mean_absolute_difference_as_percent_of_the_mean_size": 18.6, "mean_absolute_difference_in_changes_between_members_as_percent_of_their_mean_size": 16.7}}}]}